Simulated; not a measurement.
{"material": "amorphous Ti₀.₈Ga₀.₂O₁.₆₃N₀.₁₈ on 4H-SiC", "family": "amorphous insulators on GaN and silicon carbide", "design": {"channel": "4H-SiC", "host": "Ti", "guest": "Ga", "share": 0.2, "nitrogen": 0.1}, "what": "one periodic stack of amorphous Ti₀.₈Ga₀.₂O₁.₆₃N₀.₁₈ and 4H-SiC(0001), with two interfaces", "formula": "Ga7Ti28C120H24N7O68Si120", "method": "Quenched from the melt with the learned potential PET-MAD, and partly relaxed in r²SCAN with the channel's inner planes held. The barriers use this stack's line-up, HSE06 edges for the channel, and dielectric-dependent PBE0 edges for the vibrating glass. The channel is two mirrored halves, whose backs are capped with hydrogen and face each other across a gap.", "check_against_measurements": {"summary": "Barriers for holes were compared with 18 photoemission values from three groups, mostly of simple oxides on GaN. A change of insulator within one group's values was 0.63 eV off, against 1.03 eV for predicting no change, but among the metal oxides alone it was hardly better than predicting no change. Barriers for electrons failed the same check (1.6 eV off, no better than no change), and oxynitrides, the interface's own dipole and the other properties are unchecked.", "properties": {"barrier for holes": {"bar": "missed, with an error in a change of 0.63 eV, where 0.5 was allowed and predicting no change gives 1.03", "least_change_taken_as_resolved": "0.65 eV"}}, "failed": {"barrier for electrons": "an error in a change of 1.63 eV, against a bar of 0.50 and 1.60 for predicting no change"}}, "known_limit": "Against 12 measured cases on GaN and SiC, ten of this method's conduction edges were within about 0.8 eV, as often high as low. MgO's was about 3 eV too low, and that of an oxide of Al and Ti 1.5 eV too high. So a change in the barrier for electrons between insulators was no better than predicting none.", "caveats": ["By our own rule, a cell is partly crystallised if its cations' strongest Bragg peak is over half a perfect crystal's. Glassy ones have 0.15 to 0.4 of it, and some lie between.", "The hybrid's gaps of these glasses can miss those of real films by about 2 eV either way. Silica's is 9.9 eV against a measured 8.9 (Afanas'ev and Stesmans, 2000), and MgO's barriers on GaN are 2.3 eV for holes and 0.1 for electrons, against a measured 1.2 and 2.8 (Supardan and colleagues, 2019)."], "quench_ps": 14.1, "partly_crystallised": false, "strongest_bragg_peak_of_the_cations": 0.313, "barriers_ev": {"electrons": -0.451, "holes": 1.615}, "r2scan_gap_at_one_k_point_ev": 1.322, "largest_force_left_ev_angstrom": 0.078, "structure_from_learned_potential": {"lattice_angstrom": [[9.228, 5.328, 0.0], [-9.228, 5.328, 0.0], [0.0, 0.0, 43.11]], "sites_fractional": [["Si", 0.9997, 0.5013, 0.6367], ["Si", 0.1658, 0.8368, 0.6384], ["Si", 0.9982, 0.0028, 0.6356], ["Si", 0.1648, 0.3356, 0.6353], ["Si", 0.3324, 0.6673, 0.636], ["Si", 0.3329, 0.1712, 0.6364], ["Si", 0.4972, 0.5026, 0.6366], ["Si", 0.665, 0.8335, 0.6357], ["Si", 0.5006, 0.0033, 0.6354], ["Si", 0.6675, 0.3361, 0.6351], ["Si", 0.8337, 0.6716, 0.6353], ["Si", 0.8331, 0.1711, 0.6362], ["C", 0.1659, 0.6694, 0.6227], ["C", 0.3315, 0.0025, 0.6223], ["C", 0.1654, 0.1683, 0.6212], ["C", 0.3319, 0.5015, 0.6208], ["C", 0.4986, 0.8336, 0.6214], ["C", 0.5002, 0.3367, 0.6218], ["C", 0.6648, 0.6669, 0.6211], ["C", 0.8311, 0.0023, 0.6215], ["C", 0.6676, 0.1698, 0.6207], ["C", 0.835, 0.5041, 0.6217], ["C", 0.0013, 0.8373, 0.6215], ["C", 0.9992, 0.3362, 0.6208], ["Si", 0.1664, 0.6672, 0.578], ["Si", 0.3324, 0.0002, 0.578], ["Si", 0.1664, 0.1667, 0.5774], ["Si", 0.3331, 0.5003, 0.5773], ["Si", 0.4997, 0.833, 0.5775], ["Si", 0.4999, 0.3339, 0.5776], ["Si", 0.666, 0.6663, 0.5774], ["Si", 0.8328, 0.0004, 0.5775], ["Si", 0.667, 0.1672, 0.5773], ["Si", 0.8339, 0.5007, 0.5775], ["Si", 0.0007, 0.8343, 0.5776], ["Si", 0.9998, 0.3339, 0.5773], ["C", 0.1667, 0.5, 0.5628], ["C", 0.3333, 0.8333, 0.5628], ["C", 0.1667, 1.0, 0.5628], ["C", 0.3333, 0.3333, 0.5628], ["C", 0.5, 0.6667, 0.5628], ["C", 0.5, 0.1667, 0.5628], ["C", 0.6667, 0.5, 0.5628], ["C", 0.8333, 0.8333, 0.5628], ["C", 0.6667, 1.0, 0.5628], ["C", 0.8333, 0.3333, 0.5628], ["C", 0.0, 0.6667, 0.5628], ["C", 0.0, 0.1667, 0.5628], ["Si", 0.1667, 0.5, 0.5189], ["Si", 0.3333, 0.8333, 0.5189], ["Si", 0.1667, 1.0, 0.5189], ["Si", 0.3333, 0.3333, 0.5189], ["Si", 0.5, 0.6667, 0.5189], ["Si", 0.5, 0.1667, 0.5189], ["Si", 0.6667, 0.5, 0.5189], ["Si", 0.8333, 0.8333, 0.5189], ["Si", 0.6667, 1.0, 0.5189], ["Si", 0.8333, 0.3333, 0.5189], ["Si", 0.0, 0.6667, 0.5189], ["Si", 0.0, 0.1667, 0.5189], ["C", 0.1667, 0.6667, 0.5042], ["C", 0.3333, 0.0, 0.5042], ["C", 0.1667, 0.1667, 0.5042], ["C", 0.3333, 0.5, 0.5042], ["C", 0.5, 0.8333, 0.5042], ["C", 0.5, 0.3333, 0.5042], ["C", 0.6667, 0.6667, 0.5042], ["C", 0.8333, 0.0, 0.5042], ["C", 0.6667, 0.1667, 0.5042], ["C", 0.8333, 0.5, 0.5042], ["C", 0.0, 0.8333, 0.5042], ["C", 0.0, 0.3333, 0.5042], ["Si", 0.1667, 0.6667, 0.4605], ["Si", 0.3333, 0.0, 0.4605], ["Si", 0.1667, 0.1667, 0.4605], ["Si", 0.3333, 0.5, 0.4605], ["Si", 0.5, 0.8333, 0.4605], ["Si", 0.5, 0.3333, 0.4605], ["Si", 0.6667, 0.6667, 0.4605], ["Si", 0.8333, 0.0, 0.4605], ["Si", 0.6667, 0.1667, 0.4605], ["Si", 0.8333, 0.5, 0.4605], ["Si", 0.0, 0.8333, 0.4605], ["Si", 0.0, 0.3333, 0.4605], ["C", 1.0, 0.5, 0.446], ["C", 0.1667, 0.8333, 0.446], ["C", 0.0, 0.0, 0.446], ["C", 0.1667, 0.3333, 0.446], ["C", 0.3333, 0.6667, 0.446], ["C", 0.3333, 0.1667, 0.446], ["C", 0.5, 0.5, 0.446], ["C", 0.6667, 0.8333, 0.446], ["C", 0.5, 1.0, 0.446], ["C", 0.6667, 0.3333, 0.446], ["C", 0.8333, 0.6667, 0.446], ["C", 0.8333, 0.1667, 0.446], ["Si", 1.0, 0.5, 0.4021], ["Si", 0.1667, 0.8333, 0.4021], ["Si", 0.0, 0.0, 0.4021], ["Si", 0.1667, 0.3333, 0.4021], ["Si", 0.3333, 0.6667, 0.4021], ["Si", 0.3333, 0.1667, 0.4021], ["Si", 0.5, 0.5, 0.4021], ["Si", 0.6667, 0.8333, 0.4021], ["Si", 0.5, 1.0, 0.4021], ["Si", 0.6667, 0.3333, 0.4021], ["Si", 0.8333, 0.6667, 0.4021], ["Si", 0.8333, 0.1667, 0.4021], ["C", 0.1667, 0.6667, 0.3874], ["C", 0.3333, 0.0, 0.3874], ["C", 0.1667, 0.1667, 0.3874], ["C", 0.3333, 0.5, 0.3874], ["C", 0.5, 0.8333, 0.3874], ["C", 0.5, 0.3333, 0.3874], ["C", 0.6667, 0.6667, 0.3874], ["C", 0.8333, 0.0, 0.3874], ["C", 0.6667, 0.1667, 0.3874], ["C", 0.8333, 0.5, 0.3874], ["C", 0.0, 0.8333, 0.3874], ["C", 0.0, 0.3333, 0.3874], ["H", 0.1667, 0.6667, 0.3626], ["H", 0.3333, 0.0, 0.3626], ["H", 0.1667, 0.1667, 0.3626], ["H", 0.3333, 0.5, 0.3626], ["H", 0.5, 0.8333, 0.3626], ["H", 0.5, 0.3333, 0.3626], ["H", 0.6667, 0.6667, 0.3626], ["H", 0.8333, 0.0, 0.3626], ["H", 0.6667, 0.1667, 0.3626], ["H", 0.8333, 0.5, 0.3626], ["H", 0.0, 0.8333, 0.3626], ["H", 0.0, 0.3333, 0.3626], ["Si", 0.9976, 0.4993, 1.0], ["Si", 0.1684, 0.8385, 0.9995], ["Si", 0.9968, 0.9995, 0.0011], ["Si", 0.1635, 0.3322, 0.9997], ["Si", 0.3276, 0.6644, 0.9996], ["Si", 0.329, 0.1677, 0.9993], ["Si", 0.4973, 0.5017, 0.0006], ["Si", 0.6595, 0.8283, 0.0004], ["Si", 0.5025, 0.0013, 0.0002], ["Si", 0.6675, 0.3342, 0.0006], ["Si", 0.8351, 0.6737, 0.9979], ["Si", 0.8299, 0.1663, 0.0007], ["C", 0.1637, 0.6678, 0.0137], ["C", 0.3354, 0.0037, 0.014], ["C", 0.1641, 0.1673, 0.0147], ["C", 0.3296, 0.4994, 0.0147], ["C", 0.4946, 0.8307, 0.0147], ["C", 0.498, 0.3338, 0.0133], ["C", 0.6663, 0.6663, 0.0144], ["C", 0.8278, 0.9978, 0.0144], ["C", 0.6656, 0.1677, 0.0156], ["C", 0.8334, 0.5045, 0.0136], ["C", 0.0007, 0.8347, 0.0147], ["C", 0.9979, 0.3331, 0.0145], ["Si", 0.1661, 0.667, 0.058], ["Si", 0.3338, 0.0009, 0.0581], ["Si", 0.1664, 0.1669, 0.0584], ["Si", 0.3326, 0.5, 0.0584], ["Si", 0.4989, 0.8326, 0.0584], ["Si", 0.4995, 0.3331, 0.058], ["Si", 0.667, 0.6667, 0.0583], ["Si", 0.8321, 0.9995, 0.0584], ["Si", 0.6665, 0.1667, 0.0588], ["Si", 0.8336, 0.5014, 0.0579], ["Si", 0.0, 0.8331, 0.0583], ["Si", 0.9997, 0.3333, 0.0584], ["C", 0.1667, 0.5, 0.0729], ["C", 0.3333, 0.8333, 0.0729], ["C", 0.1667, 1.0, 0.0729], ["C", 0.3333, 0.3333, 0.0729], ["C", 0.5, 0.6667, 0.0729], ["C", 0.5, 0.1667, 0.0729], ["C", 0.6667, 0.5, 0.0729], ["C", 0.8333, 0.8333, 0.0729], ["C", 0.6667, 1.0, 0.0729], ["C", 0.8333, 0.3333, 0.0729], ["C", 0.0, 0.6667, 0.0729], ["C", 0.0, 0.1667, 0.0729], ["Si", 0.1667, 0.5, 0.1168], ["Si", 0.3333, 0.8333, 0.1168], ["Si", 0.1667, 1.0, 0.1168], ["Si", 0.3333, 0.3333, 0.1168], ["Si", 0.5, 0.6667, 0.1168], ["Si", 0.5, 0.1667, 0.1168], ["Si", 0.6667, 0.5, 0.1168], ["Si", 0.8333, 0.8333, 0.1168], ["Si", 0.6667, 1.0, 0.1168], ["Si", 0.8333, 0.3333, 0.1168], ["Si", 0.0, 0.6667, 0.1168], ["Si", 0.0, 0.1667, 0.1168], ["C", 0.1667, 0.6667, 0.1314], ["C", 0.3333, 0.0, 0.1314], ["C", 0.1667, 0.1667, 0.1314], ["C", 0.3333, 0.5, 0.1314], ["C", 0.5, 0.8333, 0.1314], ["C", 0.5, 0.3333, 0.1314], ["C", 0.6667, 0.6667, 0.1314], ["C", 0.8333, 0.0, 0.1314], ["C", 0.6667, 0.1667, 0.1314], ["C", 0.8333, 0.5, 0.1314], ["C", 0.0, 0.8333, 0.1314], ["C", 0.0, 0.3333, 0.1314], ["Si", 0.1667, 0.6667, 0.1752], ["Si", 0.3333, 0.0, 0.1752], ["Si", 0.1667, 0.1667, 0.1752], ["Si", 0.3333, 0.5, 0.1752], ["Si", 0.5, 0.8333, 0.1752], ["Si", 0.5, 0.3333, 0.1752], ["Si", 0.6667, 0.6667, 0.1752], ["Si", 0.8333, 0.0, 0.1752], ["Si", 0.6667, 0.1667, 0.1752], ["Si", 0.8333, 0.5, 0.1752], ["Si", 0.0, 0.8333, 0.1752], ["Si", 0.0, 0.3333, 0.1752], ["C", 1.0, 0.5, 0.1897], ["C", 0.1667, 0.8333, 0.1897], ["C", 0.0, 0.0, 0.1897], ["C", 0.1667, 0.3333, 0.1897], ["C", 0.3333, 0.6667, 0.1897], ["C", 0.3333, 0.1667, 0.1897], ["C", 0.5, 0.5, 0.1897], ["C", 0.6667, 0.8333, 0.1897], ["C", 0.5, 1.0, 0.1897], ["C", 0.6667, 0.3333, 0.1897], ["C", 0.8333, 0.6667, 0.1897], ["C", 0.8333, 0.1667, 0.1897], ["Si", 1.0, 0.5, 0.2336], ["Si", 0.1667, 0.8333, 0.2336], ["Si", 0.0, 0.0, 0.2336], ["Si", 0.1667, 0.3333, 0.2336], ["Si", 0.3333, 0.6667, 0.2336], ["Si", 0.3333, 0.1667, 0.2336], ["Si", 0.5, 0.5, 0.2336], ["Si", 0.6667, 0.8333, 0.2336], ["Si", 0.5, 1.0, 0.2336], ["Si", 0.6667, 0.3333, 0.2336], ["Si", 0.8333, 0.6667, 0.2336], ["Si", 0.8333, 0.1667, 0.2336], ["C", 0.1667, 0.6667, 0.2483], ["C", 0.3333, 0.0, 0.2483], ["C", 0.1667, 0.1667, 0.2483], ["C", 0.3333, 0.5, 0.2483], ["C", 0.5, 0.8333, 0.2483], ["C", 0.5, 0.3333, 0.2483], ["C", 0.6667, 0.6667, 0.2483], ["C", 0.8333, 0.0, 0.2483], ["C", 0.6667, 0.1667, 0.2483], ["C", 0.8333, 0.5, 0.2483], ["C", 0.0, 0.8333, 0.2483], ["C", 0.0, 0.3333, 0.2483], ["H", 0.1667, 0.6667, 0.2731], ["H", 0.3333, 0.0, 0.2731], ["H", 0.1667, 0.1667, 0.2731], ["H", 0.3333, 0.5, 0.2731], ["H", 0.5, 0.8333, 0.2731], ["H", 0.5, 0.3333, 0.2731], ["H", 0.6667, 0.6667, 0.2731], ["H", 0.8333, 0.0, 0.2731], ["H", 0.6667, 0.1667, 0.2731], ["H", 0.8333, 0.5, 0.2731], ["H", 0.0, 0.8333, 0.2731], ["H", 0.0, 0.3333, 0.2731], ["O", 0.8147, 0.8659, 0.7742], ["Ti", 0.1659, 0.1338, 0.8126], ["Ti", 0.1539, 0.532, 0.9304], ["Ti", 0.9078, 0.8603, 0.9313], ["Ti", 0.0052, 0.1774, 0.7], ["Ga", 0.6542, 0.5114, 0.7374], ["O", 0.9901, 0.9922, 0.9637], ["Ga", 0.5154, 0.0027, 0.7126], ["O", 0.1851, 0.8588, 0.9616], ["O", 0.6468, 0.319, 0.7979], ["O", 0.8175, 0.1895, 0.8501], ["Ti", 0.0137, 0.3029, 0.7706], ["Ti", 0.7198, 0.2696, 0.8696], ["O", 0.3399, 0.2263, 0.9016], ["O", 0.839, 0.475, 0.8537], ["O", 0.8463, 0.1875, 0.6742], ["O", 0.1001, 0.4582, 0.8465], ["O", 0.1478, 0.8597, 0.7721], ["N", 0.1835, 0.6682, 0.7293], ["O", 0.1602, 0.3308, 0.9616], ["Ti", 0.2109, 0.8777, 0.8141], ["O", 0.4902, 0.5152, 0.9628], ["O", 0.3423, 0.8168, 0.794], ["N", 0.5298, 0.847, 0.7305], ["O", 0.8578, 0.6236, 0.7913], ["N", 0.1596, 0.3303, 0.6752], ["O", 0.4566, 0.378, 0.7331], ["O", 0.0895, 0.9615, 0.9127], ["O", 0.5131, 0.8217, 0.9137], ["O", 0.1973, 0.4482, 0.7821], ["Ga", 0.3526, 0.7441, 0.7543], ["O", 0.9745, 0.8246, 0.729], ["O", 0.672, 0.1752, 0.7266], ["Ga", 0.8765, 0.1092, 0.8868], ["O", 0.8448, 0.7015, 0.9601], ["O", 0.8402, 0.693, 0.673], ["Ga", 0.8281, 0.0672, 0.8194], ["O", 0.819, 0.1645, 0.9625], ["O", 0.334, 0.1943, 0.6742], ["N", 0.735, 0.1611, 0.9076], ["O", 0.5508, 0.4088, 0.8525], ["O", 0.81, 0.9532, 0.9176], ["O", 0.0632, 0.2207, 0.9027], ["Ti", 0.3761, 0.8325, 0.8903], ["O", 0.1945, 0.6743, 0.9007], ["Ti", 0.9512, 0.8086, 0.7774], ["Ti", 0.7198, 0.9426, 0.7544], ["O", 0.7185, 0.4025, 0.9046], ["O", 0.3057, 0.0677, 0.8293], ["Ti", 0.7409, 0.2935, 0.7665], ["O", 0.6715, 0.6821, 0.722], ["O", 0.4191, 0.8397, 0.8509], ["O", 0.6644, 0.8205, 0.6737], ["O", 0.9245, 0.3932, 0.7837], ["O", 0.3123, 0.6485, 0.9611], ["O", 0.1554, 0.2057, 0.7256], ["Ti", 0.3843, 0.4605, 0.7652], ["O", 0.1592, 0.835, 0.6764], ["O", 0.1176, 0.7332, 0.8439], ["Ti", 0.6677, 0.0019, 0.9365], ["O", 0.5256, 0.0027, 0.9625], ["O", 0.3665, 0.9828, 0.9056], ["Ti", 0.7053, 0.5556, 0.8818], ["O", 0.7315, 0.6575, 0.8418], ["Ti", 0.8035, 0.3383, 0.702], ["Ti", 0.1639, 0.5226, 0.7034], ["Ti", 0.1651, 0.8359, 0.7202], ["Ga", 0.9011, 0.8322, 0.8508], ["Ti", 0.4947, 0.6424, 0.934], ["O", 0.2363, 0.2587, 0.8473], ["O", 0.8633, 0.9814, 0.8557], ["Ti", 0.4013, 0.2276, 0.8612], ["O", 0.9969, 0.4866, 0.9614], ["N", 0.7816, 0.442, 0.7347], ["Ti", 0.3191, 0.3232, 0.7], ["O", 0.3865, 0.5711, 0.8332], ["O", 0.9838, 0.4355, 0.9058], ["O", 0.3079, 0.296, 0.7901], ["O", 0.7876, 0.1272, 0.773], ["O", 0.5841, 0.5246, 0.7797], ["N", 0.0335, 0.9102, 0.8168], ["O", 0.4449, 0.6568, 0.7764], ["Ti", 0.2526, 0.008, 0.9327], ["O", 0.5949, 0.6043, 0.9059], ["O", 0.5084, 0.0095, 0.6719], ["Ti", 0.8101, 0.3372, 0.9334], ["Ti", 0.0345, 0.562, 0.8648], ["O", 0.4808, 0.5045, 0.6748], ["Ti", 0.6869, 0.5069, 0.8111], ["Ti", 0.4646, 0.7638, 0.8157], ["O", 0.3309, 0.6579, 0.6746], ["Ti", 0.2206, 0.4119, 0.826], ["O", 0.8429, 0.9991, 0.7214], ["O", 0.6834, 0.343, 0.6729], ["O", 0.9997, 0.4925, 0.6755], ["O", 0.6862, 0.3338, 0.9632], ["O", 0.2987, 0.4897, 0.9147], ["O", 0.6392, 0.8142, 0.9623], ["Ga", 0.5071, 0.6859, 0.7001], ["O", 0.9839, 0.0038, 0.674], ["O", 0.3416, 0.9789, 0.7271], ["N", 0.0237, 0.1842, 0.8042], ["O", 0.6453, 0.908, 0.8091], ["Ti", 0.8436, 0.8246, 0.7006], ["O", 0.3275, 0.5125, 0.7233], ["O", 0.8771, 0.7338, 0.8903], ["Ti", 0.2223, 0.2874, 0.9231], ["O", 0.3117, 0.1651, 0.961], ["O", 0.536, 0.1627, 0.8622], ["O", 0.9933, 0.3334, 0.7248]]}, "structure_after_r2scan": {"lattice_angstrom": [[9.228, 5.328, 0.0], [-9.228, 5.328, 0.0], [0.0, 0.0, 43.11]], "sites_fractional": [["Si", 0.0015, 0.4996, 0.6363], ["Si", 0.1678, 0.8346, 0.638], ["Si", 0.9994, 0.0004, 0.6352], ["Si", 0.1663, 0.3334, 0.635], ["Si", 0.334, 0.6654, 0.6359], ["Si", 0.3345, 0.1691, 0.636], ["Si", 0.4986, 0.5006, 0.6362], ["Si", 0.6668, 0.8316, 0.6359], ["Si", 0.5024, 0.0014, 0.6356], ["Si", 0.6691, 0.3344, 0.635], ["Si", 0.8352, 0.6697, 0.635], ["Si", 0.8346, 0.1689, 0.636], ["C", 0.1675, 0.6677, 0.6226], ["C", 0.3335, 0.0009, 0.6224], ["C", 0.1666, 0.1662, 0.6211], ["C", 0.3333, 0.4999, 0.6207], ["C", 0.5002, 0.8323, 0.6216], ["C", 0.5019, 0.3351, 0.6218], ["C", 0.6663, 0.6654, 0.6211], ["C", 0.8324, 0.0004, 0.6216], ["C", 0.6685, 0.168, 0.6208], ["C", 0.8363, 0.5025, 0.6217], ["C", 0.0029, 0.8355, 0.6214], ["C", 0.0004, 0.3344, 0.6208], ["Si", 0.1667, 0.6668, 0.578], ["Si", 0.3328, 1.0, 0.578], ["Si", 0.1664, 0.1663, 0.5773], ["Si", 0.3332, 0.5, 0.5773], ["Si", 0.4999, 0.8327, 0.5776], ["Si", 0.5003, 0.3337, 0.5776], ["Si", 0.6661, 0.666, 0.5774], ["Si", 0.8328, 0.0, 0.5775], ["Si", 0.6672, 0.1668, 0.5773], ["Si", 0.8341, 0.5005, 0.5775], ["Si", 0.001, 0.834, 0.5775], ["Si", 0.0, 0.3336, 0.5773], ["C", 0.1667, 0.5, 0.5628], ["C", 0.3333, 0.8333, 0.5628], ["C", 0.1667, 1.0, 0.5628], ["C", 0.3333, 0.3333, 0.5628], ["C", 0.5, 0.6667, 0.5628], ["C", 0.5, 0.1667, 0.5628], ["C", 0.6667, 0.5, 0.5628], ["C", 0.8333, 0.8333, 0.5628], ["C", 0.6667, 1.0, 0.5628], ["C", 0.8333, 0.3333, 0.5628], ["C", 0.0, 0.6667, 0.5628], ["C", 0.0, 0.1667, 0.5628], ["Si", 0.1667, 0.5, 0.5189], ["Si", 0.3333, 0.8333, 0.5189], ["Si", 0.1667, 1.0, 0.5189], ["Si", 0.3333, 0.3333, 0.5189], ["Si", 0.5, 0.6667, 0.5189], ["Si", 0.5, 0.1667, 0.5189], ["Si", 0.6667, 0.5, 0.5189], ["Si", 0.8333, 0.8333, 0.5189], ["Si", 0.6667, 1.0, 0.5189], ["Si", 0.8333, 0.3333, 0.5189], ["Si", 0.0, 0.6667, 0.5189], ["Si", 0.0, 0.1667, 0.5189], ["C", 0.1667, 0.6667, 0.5042], ["C", 0.3333, 0.0, 0.5042], ["C", 0.1667, 0.1667, 0.5042], ["C", 0.3333, 0.5, 0.5042], ["C", 0.5, 0.8333, 0.5042], ["C", 0.5, 0.3333, 0.5042], ["C", 0.6667, 0.6667, 0.5042], ["C", 0.8333, 0.0, 0.5042], ["C", 0.6667, 0.1667, 0.5042], ["C", 0.8333, 0.5, 0.5042], ["C", 0.0, 0.8333, 0.5042], ["C", 0.0, 0.3333, 0.5042], ["Si", 0.1667, 0.6667, 0.4605], ["Si", 0.3333, 0.0, 0.4605], ["Si", 0.1667, 0.1667, 0.4605], ["Si", 0.3333, 0.5, 0.4605], ["Si", 0.5, 0.8333, 0.4605], ["Si", 0.5, 0.3333, 0.4605], ["Si", 0.6667, 0.6667, 0.4605], ["Si", 0.8333, 0.0, 0.4605], ["Si", 0.6667, 0.1667, 0.4605], ["Si", 0.8333, 0.5, 0.4605], ["Si", 0.0, 0.8333, 0.4605], ["Si", 0.0, 0.3333, 0.4605], ["C", 1.0, 0.5, 0.446], ["C", 0.1667, 0.8333, 0.446], ["C", 0.0, 0.0, 0.446], ["C", 0.1667, 0.3333, 0.446], ["C", 0.3333, 0.6667, 0.446], ["C", 0.3333, 0.1667, 0.446], ["C", 0.5, 0.5, 0.446], ["C", 0.6667, 0.8333, 0.446], ["C", 0.5, 1.0, 0.446], ["C", 0.6667, 0.3333, 0.446], ["C", 0.8333, 0.6667, 0.446], ["C", 0.8333, 0.1667, 0.446], ["Si", 1.0, 0.5, 0.4021], ["Si", 0.1667, 0.8333, 0.4021], ["Si", 0.0, 0.0, 0.4021], ["Si", 0.1667, 0.3333, 0.4021], ["Si", 0.3333, 0.6667, 0.4021], ["Si", 0.3333, 0.1667, 0.4021], ["Si", 0.5, 0.5, 0.4021], ["Si", 0.6667, 0.8333, 0.4021], ["Si", 0.5, 1.0, 0.4021], ["Si", 0.6667, 0.3333, 0.4021], ["Si", 0.8333, 0.6667, 0.4021], ["Si", 0.8333, 0.1667, 0.4021], ["C", 0.1667, 0.6667, 0.3874], ["C", 0.3333, 0.0, 0.3874], ["C", 0.1667, 0.1667, 0.3874], ["C", 0.3333, 0.5, 0.3874], ["C", 0.5, 0.8333, 0.3874], ["C", 0.5, 0.3333, 0.3874], ["C", 0.6667, 0.6667, 0.3874], ["C", 0.8333, 0.0, 0.3874], ["C", 0.6667, 0.1667, 0.3874], ["C", 0.8333, 0.5, 0.3874], ["C", 0.0, 0.8333, 0.3874], ["C", 0.0, 0.3333, 0.3874], ["H", 0.1667, 0.6667, 0.3626], ["H", 0.3333, 0.0, 0.3626], ["H", 0.1667, 0.1667, 0.3626], ["H", 0.3333, 0.5, 0.3626], ["H", 0.5, 0.8333, 0.3626], ["H", 0.5, 0.3333, 0.3626], ["H", 0.6667, 0.6667, 0.3626], ["H", 0.8333, 0.0, 0.3626], ["H", 0.6667, 0.1667, 0.3626], ["H", 0.8333, 0.5, 0.3626], ["H", 0.0, 0.8333, 0.3626], ["H", 0.0, 0.3333, 0.3626], ["Si", 0.9978, 0.4969, 0.0001], ["Si", 0.1693, 0.8362, 0.9993], ["Si", 0.9975, 0.9975, 0.0007], ["Si", 0.1639, 0.3316, 0.9997], ["Si", 0.3291, 0.662, 0.9994], ["Si", 0.3287, 0.166, 0.9988], ["Si", 0.4989, 0.4995, 0.001], ["Si", 0.6607, 0.8263, 0.0006], ["Si", 0.5031, 0.9993, 0.9997], ["Si", 0.6683, 0.3316, 0.0002], ["Si", 0.8355, 0.6712, 0.9984], ["Si", 0.8303, 0.1639, 0.0008], ["C", 0.1647, 0.6659, 0.0134], ["C", 0.3359, 0.0023, 0.0135], ["C", 0.1644, 0.1662, 0.0143], ["C", 0.3308, 0.4976, 0.0147], ["C", 0.4955, 0.8293, 0.0144], ["C", 0.4987, 0.3312, 0.0131], ["C", 0.6671, 0.6646, 0.0147], ["C", 0.8292, 0.9961, 0.0143], ["C", 0.6659, 0.1654, 0.0155], ["C", 0.8335, 0.5022, 0.0135], ["C", 0.0019, 0.8333, 0.0146], ["C", 0.9981, 0.3311, 0.0146], ["Si", 0.1662, 0.6666, 0.0579], ["Si", 0.334, 0.0008, 0.0579], ["Si", 0.1664, 0.1668, 0.0582], ["Si", 0.3326, 0.4996, 0.0584], ["Si", 0.4988, 0.8323, 0.0582], ["Si", 0.4995, 0.3324, 0.0579], ["Si", 0.6671, 0.6664, 0.0584], ["Si", 0.8323, 0.9991, 0.0583], ["Si", 0.6663, 0.1662, 0.0587], ["Si", 0.8336, 0.501, 0.0579], ["Si", 0.0003, 0.8329, 0.0582], ["Si", 0.9997, 0.3327, 0.0584], ["C", 0.1667, 0.5, 0.0729], ["C", 0.3333, 0.8333, 0.0729], ["C", 0.1667, 1.0, 0.0729], ["C", 0.3333, 0.3333, 0.0729], ["C", 0.5, 0.6667, 0.0729], ["C", 0.5, 0.1667, 0.0729], ["C", 0.6667, 0.5, 0.0729], ["C", 0.8333, 0.8333, 0.0729], ["C", 0.6667, 1.0, 0.0729], ["C", 0.8333, 0.3333, 0.0729], ["C", 0.0, 0.6667, 0.0729], ["C", 0.0, 0.1667, 0.0729], ["Si", 0.1667, 0.5, 0.1168], ["Si", 0.3333, 0.8333, 0.1168], ["Si", 0.1667, 1.0, 0.1168], ["Si", 0.3333, 0.3333, 0.1168], ["Si", 0.5, 0.6667, 0.1168], ["Si", 0.5, 0.1667, 0.1168], ["Si", 0.6667, 0.5, 0.1168], ["Si", 0.8333, 0.8333, 0.1168], ["Si", 0.6667, 1.0, 0.1168], ["Si", 0.8333, 0.3333, 0.1168], ["Si", 0.0, 0.6667, 0.1168], ["Si", 0.0, 0.1667, 0.1168], ["C", 0.1667, 0.6667, 0.1314], ["C", 0.3333, 0.0, 0.1314], ["C", 0.1667, 0.1667, 0.1314], ["C", 0.3333, 0.5, 0.1314], ["C", 0.5, 0.8333, 0.1314], ["C", 0.5, 0.3333, 0.1314], ["C", 0.6667, 0.6667, 0.1314], ["C", 0.8333, 0.0, 0.1314], ["C", 0.6667, 0.1667, 0.1314], ["C", 0.8333, 0.5, 0.1314], ["C", 0.0, 0.8333, 0.1314], ["C", 0.0, 0.3333, 0.1314], ["Si", 0.1667, 0.6667, 0.1752], ["Si", 0.3333, 0.0, 0.1752], ["Si", 0.1667, 0.1667, 0.1752], ["Si", 0.3333, 0.5, 0.1752], ["Si", 0.5, 0.8333, 0.1752], ["Si", 0.5, 0.3333, 0.1752], ["Si", 0.6667, 0.6667, 0.1752], ["Si", 0.8333, 0.0, 0.1752], ["Si", 0.6667, 0.1667, 0.1752], ["Si", 0.8333, 0.5, 0.1752], ["Si", 0.0, 0.8333, 0.1752], ["Si", 0.0, 0.3333, 0.1752], ["C", 1.0, 0.5, 0.1897], ["C", 0.1667, 0.8333, 0.1897], ["C", 0.0, 0.0, 0.1897], ["C", 0.1667, 0.3333, 0.1897], ["C", 0.3333, 0.6667, 0.1897], ["C", 0.3333, 0.1667, 0.1897], ["C", 0.5, 0.5, 0.1897], ["C", 0.6667, 0.8333, 0.1897], ["C", 0.5, 1.0, 0.1897], ["C", 0.6667, 0.3333, 0.1897], ["C", 0.8333, 0.6667, 0.1897], ["C", 0.8333, 0.1667, 0.1897], ["Si", 1.0, 0.5, 0.2336], ["Si", 0.1667, 0.8333, 0.2336], ["Si", 0.0, 0.0, 0.2336], ["Si", 0.1667, 0.3333, 0.2336], ["Si", 0.3333, 0.6667, 0.2336], ["Si", 0.3333, 0.1667, 0.2336], ["Si", 0.5, 0.5, 0.2336], ["Si", 0.6667, 0.8333, 0.2336], ["Si", 0.5, 1.0, 0.2336], ["Si", 0.6667, 0.3333, 0.2336], ["Si", 0.8333, 0.6667, 0.2336], ["Si", 0.8333, 0.1667, 0.2336], ["C", 0.1667, 0.6667, 0.2483], ["C", 0.3333, 0.0, 0.2483], ["C", 0.1667, 0.1667, 0.2483], ["C", 0.3333, 0.5, 0.2483], ["C", 0.5, 0.8333, 0.2483], ["C", 0.5, 0.3333, 0.2483], ["C", 0.6667, 0.6667, 0.2483], ["C", 0.8333, 0.0, 0.2483], ["C", 0.6667, 0.1667, 0.2483], ["C", 0.8333, 0.5, 0.2483], ["C", 0.0, 0.8333, 0.2483], ["C", 0.0, 0.3333, 0.2483], ["H", 0.1667, 0.6667, 0.2731], ["H", 0.3333, 0.0, 0.2731], ["H", 0.1667, 0.1667, 0.2731], ["H", 0.3333, 0.5, 0.2731], ["H", 0.5, 0.8333, 0.2731], ["H", 0.5, 0.3333, 0.2731], ["H", 0.6667, 0.6667, 0.2731], ["H", 0.8333, 0.0, 0.2731], ["H", 0.6667, 0.1667, 0.2731], ["H", 0.8333, 0.5, 0.2731], ["H", 0.0, 0.8333, 0.2731], ["H", 0.0, 0.3333, 0.2731], ["O", 0.8294, 0.8586, 0.7743], ["Ti", 0.1813, 0.1226, 0.812], ["Ti", 0.1563, 0.5052, 0.9331], ["Ti", 0.9129, 0.8527, 0.932], ["Ti", 0.0091, 0.173, 0.6998], ["Ga", 0.6615, 0.5057, 0.7372], ["O", 0.9936, 0.9904, 0.9632], ["Ga", 0.5232, 0.9987, 0.7128], ["O", 0.1881, 0.855, 0.9613], ["O", 0.6594, 0.3105, 0.798], ["O", 0.8333, 0.18, 0.8507], ["Ti", 0.0225, 0.2908, 0.7699], ["Ti", 0.734, 0.2602, 0.8696], ["O", 0.3493, 0.2117, 0.9018], ["O", 0.8579, 0.4648, 0.8548], ["O", 0.8494, 0.184, 0.6742], ["O", 0.116, 0.4439, 0.847], ["O", 0.1592, 0.8534, 0.7728], ["N", 0.1915, 0.6641, 0.7293], ["O", 0.1601, 0.3351, 0.9611], ["Ti", 0.218, 0.8638, 0.8151], ["O", 0.496, 0.5089, 0.9631], ["O", 0.3494, 0.8006, 0.7952], ["N", 0.537, 0.8431, 0.7308], ["O", 0.8668, 0.6125, 0.7917], ["N", 0.1626, 0.3268, 0.6751], ["O", 0.4631, 0.3739, 0.7326], ["O", 0.0963, 0.9537, 0.9128], ["O", 0.5135, 0.8117, 0.9143], ["O", 0.2078, 0.4356, 0.7819], ["Ga", 0.3601, 0.7378, 0.7544], ["O", 0.9832, 0.8176, 0.7288], ["O", 0.6786, 0.1724, 0.7264], ["Ga", 0.8856, 0.0964, 0.8875], ["O", 0.8457, 0.6963, 0.9604], ["O", 0.8443, 0.6898, 0.6728], ["Ga", 0.8419, 0.0558, 0.8201], ["O", 0.8191, 0.1591, 0.9625], ["O", 0.3357, 0.1912, 0.6739], ["N", 0.7397, 0.1477, 0.9076], ["O", 0.563, 0.3955, 0.8531], ["O", 0.8113, 0.9403, 0.9174], ["O", 0.0762, 0.2062, 0.9034], ["Ti", 0.3752, 0.8128, 0.8895], ["O", 0.2039, 0.6491, 0.9016], ["Ti", 0.9617, 0.7971, 0.7776], ["Ti", 0.7272, 0.9324, 0.7555], ["O", 0.7285, 0.3913, 0.9046], ["O", 0.3194, 0.055, 0.829], ["Ti", 0.7547, 0.2898, 0.7662], ["O", 0.6783, 0.6774, 0.7222], ["O", 0.4446, 0.8201, 0.8519], ["O", 0.6688, 0.8174, 0.6739], ["O", 0.939, 0.3852, 0.7837], ["O", 0.315, 0.6406, 0.961], ["O", 0.1593, 0.2037, 0.7258], ["Ti", 0.3922, 0.4536, 0.7648], ["O", 0.1633, 0.8306, 0.6761], ["O", 0.1428, 0.7245, 0.8468], ["Ti", 0.6655, 0.9899, 0.9368], ["O", 0.5246, 0.9988, 0.9618], ["O", 0.3608, 0.9637, 0.9026], ["Ti", 0.7156, 0.5451, 0.8826], ["O", 0.7436, 0.6445, 0.8426], ["Ti", 0.8081, 0.3341, 0.7012], ["Ti", 0.1671, 0.5181, 0.7029], ["Ti", 0.173, 0.8317, 0.7194], ["Ga", 0.9128, 0.8203, 0.8518], ["Ti", 0.4999, 0.632, 0.9337], ["O", 0.2504, 0.2445, 0.8468], ["O", 0.8737, 0.9689, 0.8561], ["Ti", 0.4145, 0.2125, 0.8616], ["O", 0.9978, 0.4802, 0.9616], ["N", 0.7915, 0.4386, 0.735], ["Ti", 0.3233, 0.3208, 0.6993], ["O", 0.4031, 0.5553, 0.8305], ["O", 0.9908, 0.4146, 0.907], ["O", 0.3173, 0.2834, 0.7898], ["O", 0.802, 0.1228, 0.7713], ["O", 0.5929, 0.5145, 0.7798], ["N", 0.0442, 0.8943, 0.8179], ["O", 0.4571, 0.6497, 0.7749], ["Ti", 0.2603, 0.0006, 0.9318], ["O", 0.6045, 0.5968, 0.9061], ["O", 0.5115, 0.0064, 0.6722], ["Ti", 0.8141, 0.324, 0.9345], ["Ti", 0.0515, 0.5461, 0.8665], ["O", 0.4824, 0.5, 0.6746], ["Ti", 0.6954, 0.4959, 0.8112], ["Ti", 0.479, 0.7529, 0.8153], ["O", 0.3326, 0.6531, 0.6745], ["Ti", 0.2345, 0.3969, 0.8255], ["O", 0.8492, 0.9924, 0.7219], ["O", 0.6873, 0.3404, 0.673], ["O", 0.0041, 0.4904, 0.6754], ["O", 0.6875, 0.3278, 0.9628], ["O", 0.3118, 0.4747, 0.9153], ["O", 0.6426, 0.8107, 0.9625], ["Ga", 0.5125, 0.682, 0.7002], ["O", 0.987, 0.0001, 0.6739], ["O", 0.3484, 0.9744, 0.7271], ["N", 0.0351, 0.1699, 0.8036], ["O", 0.6585, 0.9041, 0.8065], ["Ti", 0.8505, 0.8209, 0.7007], ["O", 0.3329, 0.5079, 0.723], ["O", 0.8857, 0.724, 0.8915], ["Ti", 0.2345, 0.2742, 0.9244], ["O", 0.3093, 0.1628, 0.9601], ["O", 0.5497, 0.1501, 0.8618], ["O", 0.998, 0.3291, 0.7245]]}, "definitions": "The barrier for holes is the channel's valence edge less the insulator's, and that for electrons is the insulator's conduction edge less the channel's. By our own rule, the glass's valence edge passes over one filled level for every 20 anions, which in oxides usually puts it 0.2 to 0.7 eV under the highest, and with nitrogen can put it further. Its conduction edge passes over up to as many empty levels that are spread over fewer than ten atoms.", "run_times": ["r²SCAN and HSE06 on the channel's crystal (8 atoms): 8 s on 16 vCPUs (Intel Xeon).", "melt, quench and vibrations of the glass with PET-MAD, 6 runs (112 atoms): 2,235 to 2,760 s each on 4 vCPUs (AMD EPYC).", "r²SCAN relaxation of the glass in the DFT code, 6 runs (112 atoms): 263 to 817 s each on 16 vCPUs (Intel Xeon).", "levels of the glass in the DFT code, once with HSE06 and twice with dielectric-dependent PBE0, 6 runs (112 atoms): 540 to 1,491 s each on 16 vCPUs (Intel Xeon).", "melt and quench of the insulator on the channel with PET-MAD, 10 runs (278 atoms): 1,010 to 2,592 s each on 16 vCPUs (AMD EPYC).", "r²SCAN relaxation of the stack in the DFT code, 10 runs (374 atoms): 169 to 728 s each on 16 vCPUs (Intel Xeon)."]}